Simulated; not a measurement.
{"formula": "SrNiReO6", "space_group": "C2", "property": "a calculation that gave no result", "of": {"calculation": "magnetocrystalline anisotropy", "settings": {"functional": "r2SCAN", "self-consistent": false}}, "method": {"name": "magnetocrystalline anisotropy, for the crystal as relaxed in r²SCAN+U (U = 2.4 eV on Ni)", "program": "dft"}, "notes": ["The remaining notes are on the crystal's structure and ground state.", "In our tests on oxides, the gap in r²SCAN with a U missed measured ones by 0.5 eV on average, and was about as often too wide as too narrow.", "r²SCAN+U can choose the wrong magnetic order, or give one to a crystal that really has none."], "caution": "The crystal's structure or ground state is in some doubt; see the notes after the results.", "structure": {"cell": {"a": 5.205, "b": 8.668, "c": 5.317, "beta": 92.24}, "sites": [["Sr", "2a", 0, 0, 0], ["Ni", "2b", 0, 0.6777, 0.5], ["Re", "2b", 0, 0.3395, 0.5], ["O", "4c", 0.1162, 0.5144, 0.696], ["O", "4c", 0.1731, 0.2141, 0.7203], ["O", "4c", 0.1975, 0.8264, 0.6847]], "relaxed_in": "r²SCAN+U (U = 2.4 eV on Ni)", "starting_structure": "a calculated one from the Alexandria database"}, "ground_state": {"method": "r²SCAN+U", "program": "dft", "energy_above_hull_meV_per_atom": 87, "magnetic_order": "ferromagnetic", "kind_of_order_is_decided_in_this_method": false}, "notes_on_the_results": {"notes": ["The anisotropy is not settled, since second variation couldn't be solved, and self-consistent runs alone aren't made for an order of so low a symmetry. The finest k-mesh has 84 points, with a smearing of 0.05 eV.", "The remaining notes are on the crystal's structure and ground state.", "The magnetic order is undecided, since the lowest states are too close to rank with confidence.", "The gap depends on the order: in r²SCAN+U and on the same k-points, another state, with opposed spins and no net moment, has a gap that is 0.11 eV wider."]}, "run_times": {"this_calculation": ["r²SCAN single point with force-theorem magnetic anisotropy, stopped by an error (9 atoms, 84 k-points, spin-polarised): 22 s on 16 vCPUs (Intel Xeon).", "r²SCAN single point (9 atoms, 84 k-points, spin-polarised): 49 s on 4 vCPUs (Intel Xeon).", "pymatgen, Ewald sums of magnetic dipoles: 1 s on 4 vCPUs (Intel Xeon).", "Together these used 9.2 vCPU-minutes."]}}